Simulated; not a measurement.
{"film": "amorphous Ta₃N₅", "guest": "Ba", "method": "Plane-wave PAW DFT in our DFT code, at Γ, in fixed periodic cells with one added atom of the guest. Many starts were proposed by a learned potential, and r²SCAN found every structure here, with a cutoff of 330 eV, coarse grids and a held total spin. Energies are single points at those structures, with a free spin and the program's search for lower electronic states, in r²SCAN, r²SCAN+rVV10 and PBEsol at 570 eV, and in HSE06 and DD-PBE0 at 510 eV. (The cutoffs are smooth, and the program's warnings quote their upper ends, 10% higher.) Another method may prefer another site, spin or path than r²SCAN's. DD-PBE0 is PBE0 with 1/ε∞ of exact exchange, here 0.11. A full shell with a wide gap was tested for a magnetic state only in r²SCAN. There is no spin–orbit coupling, and no thermal or zero-point term. A cell's highest filled and lowest empty Kohn–Sham levels are given where they lie at the guest, shifted for its images, which can put them outside the gap.", "cells": "The film is modelled by 5 periodic cells, with no surface, which were chosen from 8 for a low energy and a wide gap. They were quenched from the melt, with springs to keep hot anions from pairing: 3 by the learned potential NEP89, under 1 GPa, at a median of about 40 K/ps and 2 by the learned potential PET-MAD-S 1.6 at a median of about 300 K/ps. The learned potential PET-MAD-S 1.6 then annealed each briefly and kept whichever of 230 or more local disturbances lowered it, and r²SCAN+rVV10 relaxed it to zero stress. This record uses 2 of them.", "check_against_measurements": "We found no measured energy of solution or charge level to check these against. Ten ions' bonds in silica, two silicate glasses and As₂Se₃ were a mean of 3.7% from those in X-ray absorption, and mostly too long, which missed our mark of 3%. The measured ions have compensating charges nearby, which these lack, and six are in a glass of another composition.", "known_errors": "Cells scatter by a median 0.14 eV, and in 10 trials another seed's first search moved the stablest energy by a mean of 0.15 eV (each about 6% of a typical one), and at worst by 0.65 eV. In cells four times as large, 9 energies at charge +1 moved by a mean of 0.02 eV (about 1%), 16 at +2 by 0.10 eV (2%), and 10 at higher charges by 0.25 eV (5%), and at worst by 0.53 eV. About a tenth of charged sites have a potential that is centred away from the guest, and can be further off. VASP's r²SCAN, at the same structures, differed from 21 energies of solution by a mean of 0.04 eV (1.5%). A search twice as hard found a site over 0.1 eV lower for 16 of 81 charges, and ended that much higher for 3. Real films have rarer and deeper sites, and other defects, than a few small cells do, and their density may differ.", "film_alone": {"atoms_in_a_cell": {"N": 70, "Ta": 42}, "density_g_per_cm3": 10.28, "r²SCAN_permittivity_at_Γ_as_a_median_of_three_cells": {"static": 42.15, "optical": 8.98}, "gap_at_Γ_eV": {"r²SCAN": 1.71, "r²SCAN+rVV10": 1.7, "PBEsol": 1.41, "HSE06": 2.33, "DD-PBE0": 2.14}}, "definitions": "An energy of solution is that of moving one atom from its own crystal (bcc Ba, relaxed in each semilocal method on a dense mesh), or from the vacuum, to the lowest site found in a cell. Any electrons go to or from the middle of that method's gap. A real contact sets another Fermi level, and each eV higher adds the charge × 1 eV, so a negative energy needn't mean that the metal dissolves. A charge is the whole cell's, and needn't be the guest's oxidation state. Its images are corrected by Kumagai and Oba's scheme. Charges from 0 to +2 were tried. A learned potential relaxed over 100 starts in a cell, in its voids and its bonds, and at each charge r²SCAN relaxed the lowest few and some others. The guest replaces no atom, so a slow reaction with the film could end lower. A charge has values only if r²SCAN leaves no loose electron, hole or spin in the film in at least half of the cells, though the film's own bonds may take up or give a pair of electrons. A level under 0 or over the gap lies in a band. Two of the film's atoms count as bonded up to 0.33 Å over their covalent radii's sum, unless both are Si, Ge, B or P and they share two or more N, O or C neighbours. A bond is listed as broken or made only if their distance also changes by over 0.5 Å, and a metal's contacts with metals, Si or Ge aren't listed.", "stablest_charge_at_mid-gap": {"r²SCAN": "+2", "r²SCAN+rVV10": "+2", "PBEsol": "+2", "HSE06": "+2", "DD-PBE0": "+2"}, "its_mean_energy_of_solution_eV": {"from_its_crystal": {"r²SCAN": -4.28, "r²SCAN+rVV10": -4.73, "PBEsol": -4.5}, "from_the_free_atom": {"r²SCAN": -6.29, "r²SCAN+rVV10": -6.93, "PBEsol": -6.62, "HSE06": -6.18, "DD-PBE0": -5.82}}, "references'_moments_μB": {"an_atom_of_its_crystal": {"r²SCAN": 0.0, "r²SCAN+rVV10": 0.1, "PBEsol": 0.0}}, "methods_agree_on": {"the_sign_from_its_crystal": true, "the_sign_from_the_free_atom": true}, "by_charge": {"+2": {"mean_from_its_crystal_eV": {"r²SCAN": -4.28, "r²SCAN+rVV10": -4.73, "PBEsol": -4.5}, "mean_from_the_free_atom_eV": {"r²SCAN": -6.29, "r²SCAN+rVV10": -6.93, "PBEsol": -6.62, "HSE06": -6.18, "DD-PBE0": -5.82}, "r²SCAN_lowest_sites": {"cell 1": {"from_its_crystal_eV": -4.23, "charge_correction_in_that_eV": 0.38, "film's_bonds_changed": {"broken": {"Ta–N": 1}, "made": {"Ta–N": 1}}, "neighbours_Å": "N 2.51, N 2.52, N 2.75, N 2.81, N 2.91, N 2.99, N 3.29", "guest's_Bader_charge_e": 1.51, "cell's_moment_μB": 0, "atoms_within_3.6_Å_of_the_guest_xyz": "N -0.75 -1.71 1.68; N 1.94 0.44 -1.55; N -1.89 1.50 -1.31; N 1.20 2.49 0.48; N -2.47 -1.22 -0.95; N -2.47 0.64 1.56; Ta -3.19 0.48 -0.25; N 2.12 0.38 2.50; Ta 2.92 -1.31 -1.56; Ta 0.02 -3.39 1.13; Ta 2.46 2.39 -1.08; N -0.99 -3.39 -0.68"}, "cell 2": {"from_its_crystal_eV": -4.33, "charge_correction_in_that_eV": 0.31, "film's_bonds_changed": {"broken": {"Ta–N": 3}, "made": {"Ta–N": 3}}, "neighbours_Å": "N 2.53, N 2.68, N 2.75, N 2.77, N 2.88, N 2.91, N 2.94, N 3.05, N 3.32", "guest's_Bader_charge_e": 1.49, "cell's_moment_μB": 0, "atoms_within_3.6_Å_of_the_guest_xyz": "N 1.97 -1.15 1.09; N 0.81 1.15 2.28; N -1.36 -2.36 -0.35; N -0.53 2.71 -0.13; N -2.86 0.31 -0.03; N 0.46 0.95 -2.71; N 0.90 -2.03 -1.92; N 2.62 1.55 0.20; Ta -0.99 2.45 -2.00; N -2.10 -0.62 2.49; Ta -2.81 -1.65 0.98; Ta -0.09 2.83 1.98; Ta 0.49 -3.41 -0.42; Ta 0.27 -0.87 -3.36; Ta 2.79 0.62 2.05; N -1.78 -0.84 -2.93; N 0.39 -1.07 3.36"}}}}, "charges_with_no_value": {"0": "In r²SCAN an electron lies in the film, away from the guest, in most or all of the cells.", "+1": "In r²SCAN an electron lies in the film, away from the guest, in most or all of the cells."}, "run_times": ["the guest's starting places, by geometry alone, 2 runs: 8 s each on 4 vCPUs (AMD EPYC 9755).", "relaxations with a learned potential, and not DFT, 12 runs (113 atoms): 7 to 38 s each on one shared H100.", "relaxations at each charge, in r²SCAN at the searches' cutoff, in our DFT code, 2 runs (113 atoms): 45 to 58 s each on one H100.", "single points in r²SCAN, then r²SCAN+rVV10, then PBEsol, with the search for lower states, in our DFT code, 4 runs (112 to 113 atoms): 168 to 312 s each on 8 vCPUs (AMD EPYC, AMD EPYC 9755).", "single points in HSE06, then DD-PBE0, with the search for lower states, in our DFT code, 2 runs (112 atoms): 21 to 22 s each on one H200.", "single points in HSE06, then DD-PBE0, with the search for lower states, in our DFT code, 2 runs (113 atoms): 21 to 22 s each on one H100.", "relaxations of the film with the guest taken out, in r²SCAN at the searches' cutoff, in our DFT code, 2 runs (112 atoms): 86 to 173 s each on 4 vCPUs (AMD EPYC 9755).", "single points in r²SCAN, with the search for lower states, in our DFT code (112 atoms): 183 s on 8 vCPUs (AMD EPYC 9755).", "the free atom in r²SCAN, in our DFT code (1 atoms): 441 s on 8 vCPUs (AMD EPYC).", "the free atom in r²SCAN+rVV10, in our DFT code (1 atoms): 303 s on 8 vCPUs (AMD EPYC).", "the free atom in PBEsol, in our DFT code (1 atoms): 15 s on 8 vCPUs (AMD EPYC).", "the free atom in HSE06, in our DFT code (1 atoms): 33 s on 8 vCPUs (AMD EPYC).", "the free atom in DD-PBE0, in our DFT code (1 atoms): 84 s on 8 vCPUs (AMD EPYC 9755).", "the guest's own crystal, relaxed in r²SCAN, in our DFT code (1 atoms): 53 s on 8 vCPUs (AMD EPYC).", "the guest's own crystal, relaxed in r²SCAN+rVV10, in our DFT code (1 atoms): 241 s on 8 vCPUs (AMD EPYC).", "the guest's own crystal, relaxed in PBEsol, in our DFT code (1 atoms): 17 s on 8 vCPUs (AMD EPYC)."]}